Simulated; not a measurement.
{"formula": "NpBr3Cl", "space_group": "Pmma", "property": "band gap", "method": {"name": "HSE06, without phonons or spin–orbit coupling", "program": "dft", "known_error": "We have no test on such magnets, and in our tests on four magnetic dioxides of actinides HSE06 missed the measured gap by 0.3 eV on average."}, "notes": ["Whether the gap is direct is judged in the zone of the magnetic cell, which is twice as large as the crystal's primitive cell and folds its bands.", "Spin–orbit coupling, which is left out, splits a partly filled f shell, and may change this gap markedly.", "The remaining notes are on the crystal's structure and ground state.", "A partly filled 5f shell has several states in r²SCAN, and a calculation can end in one that is up to 0.1 eV per atom above the lowest, with another gap and another ranking of the magnetic orders.", "The ground state's moments on neptunium are the spins alone, without the orbital moments that spin–orbit coupling brings. The real moments on neptunium, and their order, may be quite different, or they may vanish.", "r²SCAN puts the filled 5f levels of neptunium too high and the empty ones too low, so the real gap may be much wider than r²SCAN's, as it was by 1.5 to 2 eV in our tests of three dioxides.", "r²SCAN+rVV10 can choose the wrong magnetic order, or give one to a crystal that really has none."], "caution": "The crystal's structure or ground state is in some doubt; see the notes after the results.", "values": {"band_gap_eV": 2.82, "gap_type": "indirect", "least_direct_gap_eV": 2.92, "band_gap_with_spin_orbit_eV": null}, "structure": {"cell": {"a": 8.767, "b": 4.258, "c": 8.879}, "sites": [["Np", "2e", 0.25, 0, 0.2394], ["Br", "2e", 0.25, 0, 0.5388], ["Br", "4j", 0.0347, 0.5, 0.2383], ["Cl", "2e", 0.25, 0, 0.9583]], "relaxed_in": "r²SCAN+rVV10", "starting_structure": "a calculated one from the Alexandria database"}, "ground_state": {"method": "r²SCAN+rVV10", "program": "dft", "energy_above_hull_meV_per_atom": 21, "band_gap_eV": 1.34, "band_gap_with_spin_orbit_eV": 1.22, "magnetic_order": "antiferromagnetic", "kind_of_order_is_decided_in_this_method": false}, "notes_on_the_results": {"notes": ["HSE06 with spin–orbit coupling isn't set up here for magnets. The change that the coupling makes in r²SCAN+rVV10 would leave a gap of 2.70 eV, but what it does to this partly filled shell there needn't hold in HSE06.", "The remaining notes are on the crystal's structure and ground state.", "Its orders lie further apart than couplings of spins could put them, mostly by their fillings of the 5f orbitals, so the order is in doubt."]}, "run_times": {"this_property": ["HSE06 single point with band energies, with its SCF unconverged, 2 runs (20 atoms, 18 k-points, bands at 7 k-points, spin-polarised): 2.2 to 3.8 min each on 32 vCPUs (Intel Xeon).", "PBEsol+U single point, 3 runs (20 atoms, 4 k-points, spin-polarised): 39 s to 4.0 min each on 4 vCPUs (Intel Xeon), summing to 5.6 min.", "PBEsol+U search for the lowest filling of the orbitals (20 atoms, 4 k-points, spin-polarised, light settings): 4.2 min on 4 vCPUs (Intel Xeon).", "HSE06 single point with band energies (20 atoms, 18 k-points, bands at 7 k-points, spin-polarised): 10 min on 32 vCPUs (Intel Xeon).", "Together these used 9.3 vCPU-hours."]}}